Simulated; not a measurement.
{"material": "amorphous SiO₂/largely crystalline HfO₂ with an oxide layer of 75% Ta and 25% Be", "family": "dipole layers between amorphous silica and largely crystalline hafnia", "design": {"dopant": "Ta", "codopant": "Be", "share": 25}, "added_cations_1e14_per_cm2": {"Be": 1.81, "Ta": 5.44}, "method": "Learned potentials made this structure. NEP89 quenched the two films, and PET-MAD relaxed them, and then, with every mass set to 25 u, melted the middle of the stack at 5000 K, held it at 3200 K for 4.5 ps, cooled it to 1400 K in 9 ps and then to 100 K, and relaxed it. r²SCAN at 500 eV (PAW, Γ point, dipole correction) then relaxed it for up to 12 steps, towards 0.12 eV/Å. Atoms tagged 0 stayed where the potentials put them, and those tagged 2 moved as one body. The undoped stacks' and crystalline oxides' values were calculated beforehand in the DFT code, with the same PAW files. A threshold shift is the vacuum step of a blank, which is the same stack with a layer of HfO₂, less this stack's.", "check_against_measurements": "This method missed its check: for six elements, differences between mean shifts were 0.32 V off, where 0.25 was allowed and predicting no change gives 0.44. That supports a large change's direction, and not its size. The other quantities are unchecked. No measured shift was compared for Be.", "limits": "There is no silicon channel, gate metal or fixed charge, and the layer was put at the interface by hand. The potentials have no explicit long-range electrostatics. PET-MAD's energies favour large dipoles more than r²SCAN's do, so it probably exaggerates differences between layers. The slab's free faces can set its gap. The melt's height is fixed by an assumed volume for each oxide, which the added thickness mostly repeats.", "note": "This is one small glass. Its step scatters from glass to glass by 0.6 to 1.2 V, depending on the layer, so only the mean of many is a prediction. A state's shares are as the DFT code divides it among the atoms, and another division would give other shares.", "zero_of_the_shifts": "The blank only adds HfO₂ to HfO₂, which should shift nothing, yet its vacuum step lies 0.26 ± 0.05 V from that of the stack with no layer, for an unknown cause. So the zero of these shifts is unsure by about that much, and those from the blank were mostly more negative than the measured ones. This layer's mean shift is negative from the blank and positive from the stack with no layer, so the calculation doesn't show which way it moves a threshold.", "threshold_shift_of_all_cells_V": {"mean": -0.051, "standard_error": 0.069, "cells": 128, "mean_from_the_stack_with_no_layer": 0.214}, "r2SCAN": {"vacuum_step_hafnia_less_silica_eV": -1.403, "slab_gap_eV": 3.749, "highest_filled_state_shares": {"O": 0.95, "Si": 0.0, "Hf": 0.05, "Ta": 0.0, "Be": 0.0}, "lowest_empty_state_shares": {"O": 0.33, "Si": 0.01, "Hf": 0.02, "Ta": 0.63, "Be": 0.0}, "threshold_shift_V": -0.458, "largest_force_left_eV_per_angstrom": 0.071, "dopants": {"Be": {"effective_coordination_number": 3.39, "oxygen_bond_angstrom": 1.58, "share_of_its_oxygens_on_Si": 0.14, "share_of_its_oxygens_on_Hf": 0.43}, "Ta": {"effective_coordination_number": 5.15, "oxygen_bond_angstrom": 1.95, "share_of_its_oxygens_on_Si": 0.41, "share_of_its_oxygens_on_Hf": 0.37}}, "Si_O_Si_bridges": 42, "oxygens_on_one_Si": 12, "O_O_bonds": 0}, "structure_from_the_learned_potentials": {"cell_angstrom": [10.5, 10.5, 29.0], "elements": "O O O O Si O Si O O O O O Si O O Si Si Si O Si Si O O O Si O Si O O Si O O O Si O O O O O Si Si O O Si O O O O O Si Si O O O O O O Si Si O Si O O O Si Si O O Si O O Si O Hf Hf O O O O O O O O O O O O Hf O O Hf Hf O O O Hf Hf O O Hf O Hf Hf O Hf Hf Hf Hf O O Hf O Hf O O O O O O O O O O Hf O O O O Hf Hf Hf Hf O O O O Hf O Hf O O Hf O O O O O O O Ta O O Ta O O Be O Be Ta O O Ta O O O O O Ta Ta", "tags": "0100111100100001010001101111000100100000111011001000101111110001101011012121122222111221122212221112111211211122221211112111212221121222222121111111111111111111111111111", "positions_angstrom": [[7.958, 3.794, 7.58], [6.329, 8.935, 10.026], [5.118, 6.359, 5.28], [9.864, 5.05, 6.029], [2.93, 9.621, 9.525], [0.581, 2.786, 9.451], [2.725, 3.468, 11.368], [5.481, 0.499, 11.526], [9.252, 0.925, 7.731], [0.346, 1.408, 5.598], [5.654, 6.038, 11.266], [6.62, 9.999, 7.594], [1.799, 3.466, 8.542], [5.679, 4.941, 7.369], [5.818, 0.955, 5.421], [9.182, 7.266, 12.317], [1.825, 1.175, 6.276], [3.5, 8.464, 12.393], [1.164, 7.209, 6.487], [4.845, 2.131, 5.972], [5.746, 4.946, 5.736], [6.302, 3.976, 9.622], [6.823, 3.634, 15.204], [1.703, 10.051, 6.282], [0.912, 1.437, 10.286], [5.023, 7.996, 12.761], [6.034, 6.726, 12.699], [7.827, 4.822, 11.495], [5.318, 7.782, 7.61], [0.31, 5.913, 7.061], [3.46, 8.271, 5.935], [4.006, 2.718, 12.04], [8.858, 8.914, 8.76], [5.643, 9.071, 8.543], [3.168, 8.654, 10.804], [2.117, 8.838, 8.36], [7.311, 4.863, 5.271], [4.976, 3.59, 5.22], [1.847, 2.175, 7.564], [2.095, 8.552, 6.762], [8.89, 7.317, 9.224], [9.808, 8.631, 12.93], [7.622, 0.652, 9.782], [9.296, 1.217, 6.102], [7.607, 7.198, 12.733], [2.922, 3.659, 9.722], [4.357, 10.012, 8.861], [9.771, 6.56, 8.086], [7.503, 6.441, 9.35], [6.4, 3.652, 8.053], [5.002, 7.804, 6.01], [8.697, 2.614, 5.526], [9.497, 7.273, 10.728], [8.28, 0.032, 5.552], [10.168, 0.402, 10.128], [8.259, 2.454, 13.037], [2.393, 4.875, 12.062], [8.958, 0.049, 9.058], [6.769, 10.296, 10.878], [10.184, 6.162, 13.006], [6.719, 10.214, 5.957], [3.318, 1.574, 5.698], [5.481, 2.404, 7.482], [10.322, 0.698, 12.878], [9.148, 10.085, 13.014], [8.514, 4.124, 6.084], [2.206, 0.512, 9.931], [6.064, 8.851, 5.332], [6.832, 5.332, 10.378], [6.246, 5.593, 16.727], [1.253, 4.799, 7.793], [5.727, 4.867, 15.348], [6.298, 2.422, 21.957], [8.73, 9.317, 19.734], [7.763, 2.42, 23.349], [9.858, 8.305, 15.866], [10.088, 4.21, 20.058], [1.045, 5.922, 21.96], [1.045, 9.427, 21.956], [1.048, 2.426, 21.966], [9.021, 9.436, 21.759], [3.809, 7.676, 23.715], [7.668, 0.515, 19.488], [7.351, 9.248, 17.41], [9.97, 3.597, 11.838], [6.615, 4.168, 23.779], [3.772, 9.437, 21.76], [0.982, 0.195, 18.447], [5.956, 1.241, 14.055], [3.807, 4.174, 23.726], [5.185, 7.671, 22.25], [7.768, 5.919, 23.348], [2.487, 1.474, 17.831], [1.37, 7.675, 23.768], [9.023, 2.423, 21.767], [5.179, 0.673, 22.249], [5.87, 4.322, 18.44], [4.821, 9.312, 17.984], [7.662, 7.53, 19.363], [10.429, 0.675, 22.251], [4.931, 0.787, 19.806], [5.95, 7.711, 18.315], [3.5, 9.23, 19.645], [6.62, 7.67, 23.775], [3.188, 5.736, 19.723], [6.127, 0.558, 17.975], [7.768, 9.424, 23.345], [3.447, 2.226, 19.617], [10.141, 0.659, 19.998], [2.341, 0.417, 19.995], [2.517, 5.922, 23.345], [6.295, 9.422, 21.96], [2.516, 2.424, 23.354], [9.055, 4.174, 23.722], [2.141, 3.892, 19.688], [1.363, 0.672, 23.778], [9.76, 2.749, 17.945], [4.838, 1.34, 16.64], [2.584, 7.562, 20.089], [6.773, 2.516, 18.412], [9.054, 0.672, 23.724], [10.0, 5.945, 17.886], [4.802, 4.106, 20.188], [9.023, 6.004, 19.687], [6.612, 0.673, 23.774], [1.926, 8.968, 17.948], [3.805, 0.675, 23.722], [1.367, 4.176, 23.78], [10.432, 7.675, 22.247], [8.553, 2.481, 19.522], [0.838, 7.363, 17.081], [10.431, 4.172, 22.254], [10.083, 7.692, 20.207], [9.022, 5.925, 21.763], [9.059, 7.676, 23.716], [3.775, 5.92, 21.763], [2.516, 9.427, 23.344], [3.772, 2.427, 21.768], [5.18, 4.169, 22.254], [1.368, 3.21, 16.562], [6.296, 5.918, 21.963], [0.769, 4.24, 18.228], [5.209, 8.056, 20.133], [9.892, 9.275, 18.143], [4.121, 3.359, 17.969], [1.546, 2.221, 11.69], [4.287, 4.115, 15.514], [3.421, 9.982, 13.022], [1.983, 5.902, 18.021], [3.374, 2.51, 16.286], [2.455, 7.384, 13.006], [1.415, 6.459, 15.359], [10.429, 2.609, 13.275], [8.524, 10.387, 14.51], [7.864, 10.019, 12.036], [8.459, 3.604, 11.968], [1.088, 3.937, 14.0], [10.402, 2.282, 16.462], [1.425, 5.818, 13.566], [10.461, 0.645, 16.627], [5.768, 5.798, 14.021], [8.988, 9.841, 16.405], [3.239, 1.729, 14.536], [9.555, 2.52, 15.104], [4.74, 6.127, 18.551], [7.666, 1.042, 16.484], [7.594, 4.548, 19.515], [7.57, 1.988, 14.81], [4.379, 1.132, 13.037]]}, "structure_after_r2SCAN": {"cell_angstrom": [10.5, 10.5, 29.0], "elements": "O O O O Si O Si O O O O O Si O O Si Si Si O Si Si O O O Si O Si O O Si O O O Si O O O O O Si Si O O Si O O O O O Si Si O O O O O O Si Si O Si O O O Si Si O O Si O O Si O Hf Hf O O O O O O O O O O O O Hf O O Hf Hf O O O Hf Hf O O Hf O Hf Hf O Hf Hf Hf Hf O O Hf O Hf O O O O O O O O O O Hf O O O O Hf Hf Hf Hf O O O O Hf O Hf O O Hf O O O O O O O Ta O O Ta O O Be O Be Ta O O Ta O O O O O Ta Ta", "tags": "0100111100100001010001101111000100100000111011001000101111110001101011012121122222111221122212221112111211211122221211112111212221121222222121111111111111111111111111111", "positions_angstrom": [[7.958, 3.794, 7.58], [6.353, 8.92, 10.005], [5.118, 6.359, 5.28], [9.864, 5.05, 6.029], [2.942, 9.602, 9.526], [0.596, 2.778, 9.457], [2.79, 3.484, 11.324], [5.519, 0.478, 11.463], [9.252, 0.925, 7.731], [0.346, 1.408, 5.598], [5.696, 6.045, 11.242], [6.62, 9.999, 7.594], [1.799, 3.466, 8.542], [5.679, 4.941, 7.369], [5.818, 0.955, 5.421], [9.248, 7.267, 12.279], [1.825, 1.175, 6.276], [3.556, 8.462, 12.362], [1.164, 7.209, 6.487], [4.845, 2.131, 5.972], [5.746, 4.946, 5.736], [6.297, 3.968, 9.619], [6.902, 3.624, 15.077], [1.703, 10.051, 6.282], [0.941, 1.424, 10.285], [5.09, 8.025, 12.721], [6.096, 6.751, 12.654], [7.866, 4.806, 11.458], [5.318, 7.782, 7.61], [0.31, 5.913, 7.061], [3.46, 8.271, 5.935], [4.087, 2.729, 11.943], [8.858, 8.914, 8.76], [5.643, 9.071, 8.543], [3.196, 8.614, 10.777], [2.117, 8.838, 8.36], [7.311, 4.863, 5.271], [4.976, 3.59, 5.22], [1.847, 2.175, 7.564], [2.095, 8.552, 6.762], [8.891, 7.316, 9.211], [9.906, 8.642, 12.831], [7.634, 0.667, 9.74], [9.296, 1.217, 6.102], [7.673, 7.211, 12.698], [2.949, 3.664, 9.679], [4.357, 10.012, 8.861], [9.771, 6.56, 8.086], [7.511, 6.436, 9.328], [6.4, 3.652, 8.053], [5.002, 7.804, 6.01], [8.697, 2.614, 5.526], [9.537, 7.244, 10.69], [8.28, 0.032, 5.552], [10.19, 0.398, 10.104], [8.324, 2.396, 12.916], [2.464, 4.886, 12.012], [8.973, 0.045, 9.047], [6.808, 10.284, 10.829], [10.235, 6.16, 12.971], [6.719, 10.214, 5.957], [3.318, 1.574, 5.698], [5.481, 2.404, 7.482], [10.412, 0.699, 12.772], [9.235, 10.09, 12.9], [8.514, 4.124, 6.084], [2.227, 0.493, 9.941], [6.064, 8.851, 5.332], [6.858, 5.32, 10.356], [6.317, 5.572, 16.624], [1.253, 4.799, 7.793], [5.796, 4.842, 15.246], [6.306, 2.329, 21.78], [8.757, 9.227, 19.561], [7.771, 2.326, 23.172], [9.828, 8.216, 15.682], [10.094, 4.134, 19.894], [1.053, 5.829, 21.783], [1.054, 9.333, 21.779], [1.056, 2.332, 21.789], [9.029, 9.342, 21.582], [3.818, 7.583, 23.538], [7.688, 0.42, 19.295], [7.372, 9.164, 17.212], [10.036, 3.64, 11.805], [6.624, 4.074, 23.602], [3.781, 9.343, 21.583], [1.009, 0.117, 18.288], [5.98, 1.242, 13.966], [3.816, 4.081, 23.549], [5.194, 7.577, 22.073], [7.776, 5.826, 23.171], [2.524, 1.361, 17.662], [1.379, 7.582, 23.592], [9.032, 2.33, 21.59], [5.188, 0.579, 22.072], [5.875, 4.237, 18.293], [4.844, 9.217, 17.803], [7.675, 7.446, 19.159], [10.438, 0.582, 22.074], [4.942, 0.7, 19.633], [5.958, 7.606, 18.115], [3.517, 9.141, 19.467], [6.629, 7.577, 23.598], [3.19, 5.659, 19.561], [6.138, 0.465, 17.796], [7.776, 9.33, 23.168], [3.446, 2.128, 19.467], [10.154, 0.53, 19.835], [2.349, 0.339, 19.847], [2.526, 5.829, 23.168], [6.303, 9.328, 21.783], [2.524, 2.33, 23.177], [9.063, 4.081, 23.546], [2.15, 3.795, 19.519], [1.372, 0.579, 23.601], [9.763, 2.657, 17.804], [4.846, 1.268, 16.481], [2.607, 7.49, 19.948], [6.762, 2.429, 18.255], [9.063, 0.578, 23.547], [9.96, 5.85, 17.716], [4.813, 4.031, 20.024], [9.001, 5.919, 19.518], [6.62, 0.579, 23.598], [1.952, 8.894, 17.816], [3.814, 0.582, 23.545], [1.375, 4.083, 23.603], [10.441, 7.582, 22.07], [8.534, 2.409, 19.357], [0.782, 7.324, 17.002], [10.44, 4.078, 22.078], [10.092, 7.592, 20.021], [9.03, 5.832, 21.586], [9.068, 7.583, 23.539], [3.783, 5.827, 21.586], [2.525, 9.334, 23.167], [3.781, 2.334, 21.591], [5.188, 4.075, 22.077], [1.391, 3.129, 16.455], [6.305, 5.825, 21.786], [0.759, 4.172, 18.09], [5.23, 7.952, 19.946], [9.932, 9.156, 17.962], [4.132, 3.276, 17.835], [1.612, 2.238, 11.66], [4.368, 4.073, 15.411], [3.45, 9.982, 12.965], [1.932, 5.859, 17.924], [3.396, 2.458, 16.16], [2.527, 7.38, 12.993], [1.439, 6.448, 15.311], [10.512, 2.612, 13.207], [8.579, 10.386, 14.378], [7.943, 9.991, 11.938], [8.522, 3.59, 11.91], [1.155, 3.942, 13.948], [10.426, 2.202, 16.351], [1.482, 5.823, 13.525], [10.479, 0.568, 16.482], [5.817, 5.822, 13.964], [9.004, 9.761, 16.244], [3.229, 1.74, 14.395], [9.603, 2.494, 15.0], [4.722, 6.035, 18.373], [7.694, 0.99, 16.349], [7.596, 4.434, 19.376], [7.62, 1.958, 14.686], [4.411, 1.131, 12.943]]}, "run_times": ["melt and quench of 2 cells with the learned potential PET-MAD, 64 runs (169 atoms): 2,091 to 5,476 s each on 4 vCPUs (AMD EPYC, Intel Xeon).", "r²SCAN relaxation, 128 runs (169 atoms): 141 to 1,250 s each on 16 vCPUs (AMD EPYC, Intel Xeon).", "HSE06 single point, 4 runs (169 atoms): 439 to 1,078 s each on 16 vCPUs (AMD EPYC, Intel Xeon)."]}